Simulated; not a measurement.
{"formula": "BaCu3Si", "space_group": "P4/nmm", "property": "optical response and colour of a metal", "method": {"name": "r²SCAN", "program": "dft", "known_error": "In our tests on 21 metals, its reflectance near 633 nm missed the measured one by 4 percentage points in the median, but by 19 to 28 in copper, TiN and AuAl₂, and in an earlier test by 38 in VN."}, "notes": ["The spectrum is that of independent particles, without local fields or spin–orbit coupling. The free electrons' damping isn't calculated, but taken as 0.1 eV. The transitions between bands are smeared by 0.1 eV, and their lifetimes, which would smooth peaks and dips, are left out.", "A reflectance is a flat surface's at normal incidence, and the colour is that of its mirror reflection in daylight. They and ε are means over polarisations. The film is free-standing and has that mean ε, and the sunlight is AM1.5G. The sphere is far smaller than the wavelength, and a value for a range is a mean over photon energy.", "r²SCAN puts the filled d bands of Cu too high, so any transitions from them begin too low, in a true metal by some tenths of an eV.", "The lowest plasmon is taken as the first energy at which ε₁ rises through zero with an ε₂ under 2, or under 5 if that zero is sharp. The strongest peak of energy loss can lie far higher. Over 8 eV ε₁ often grazes zero, so the plasmon can be many eV wide, and another zero could have counted. Its energy hasn't been tested against measurement."], "structure": {"origin_choice": 2, "cell": {"a": 6.1, "c": 5.11}, "sites": [["Ba", "2a", 0.75, 0.25, 0], ["Cu", "2c", 0.25, 0.25, 0.2262], ["Cu", "4e", 0, 0, 0.5], ["Si", "2c", 0.25, 0.25, 0.7069]], "relaxed_in": "r²SCAN", "starting_structure": "a guess, made by putting other elements into a structure that a learned potential had relaxed, and scaling its cell"}, "values": {"unscreened_plasma_energy_of_free_electrons_eV": 4.48, "least_unscreened_plasma_energy_over_polarisations_eV": 3.54, "polarisation_of_plasmon_and_onset": "along c", "lowest_plasmon_eV": 11.91, "interband_onset_eV": null, "reflectance_percent": {"450 nm": 43, "550 nm": 51, "633 nm": 54, "650 nm": 54}, "permittivity_at_633_nm": {"ε1": -2.5, "ε2": 16}, "interband_ε2": {"0.5 eV": 22, "0.75 eV": 13, "1 eV": 12, "1.25 eV": 20, "1.5 eV": 18, "2 eV": 15, "3 eV": 9.6, "5 eV": 6.2}, "plasmonic_quality_−ε1/ε2_at_633_nm": 0.15, "colour_CIELAB": {"L*": 77, "a*": 0, "b*": 7, "C*": 7}, "sunlight_absorbed_by_an_opaque_piece_percent": 45, "daylight_through_a_10_nm_film_percent": 32, "width_of_hyperbolic_range_eV": 0.0, "absorption_of_a_small_sphere_in_water_um2_per_um3": {"400 to 700 nm": 22, "700 to 1350 nm": 6.4}, "mean_interband_ε2_from_800_to_2500_nm": 16}, "ground_state": {"method": "r²SCAN", "program": "dft", "energy_above_hull_meV_per_atom": 97, "magnetic_order": "none"}, "notes_on_the_results": {"notes": ["The free electrons' plasma energy is 4.48 eV (3.5 across c and 5.9 along c). The plasmon is given for light polarised along c, where the crystal conducts best. That polarisation's ε₁ first rises through zero at 3.22 eV, but with an ε₂ of 7.1 that is too damped to count as a plasmon. The lowest zero that is sharp, or has little loss, is the plasmon at 11.91 eV.", "Up to 8 eV, the mean ε₂ of the transitions between bands has a local peak of 20 at 1.3 eV. For light polarised along c, the ε₂ of the transitions between bands is already over 1 at 0.3 eV, the lowest energy that is looked at, so no onset is given. A clear window, in which it stays under 1 just above the plasmon, is looked for only where the plasmon lies under 5 eV.", "At 633 nm, depending on the polarisation, it reflects 53% across c and 57% along c, a contrast of 5 points by the unrounded values.", "The absorption of a small sphere of it in water has no strong, clear peak between 0.5 and 5 eV, but rises to 70 μm² per μm³ by 5 eV. The sphere's plasmon needs ε₁ near −3.5 and a small ε₂.", "From 0.90 eV to 1.86 eV, ε₁ is negative for one polarisation and positive for another, and that is the widest of several such stretches. But to count as hyperbolic it has to be larger in size than ε₂ in both, and no such range is 0.05 eV wide. Within that stretch it comes nearest at 1.10 eV, where ε is 8.0 + 17i across c and −11 + 18i along c."]}, "run_times": {"this_property": ["r²SCAN single point with independent-particle optics (10 atoms, 300 k-points, 150-point k-mesh for the optics, 140 bands, k·p interpolation between the k-points): 89 s on 4 vCPUs (AMD EPYC)."]}}